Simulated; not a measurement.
{"formula": "TbPO4", "space_group": "I4_1/amd", "property": "the optical frequencies, with the atoms that move in each", "method": {"name": "lattice dynamics at Γ, starting from the crystal as relaxed in HSE06", "program": "our DFT code", "run_in": "HSE06", "as_run": ["Our DFT code calculated the vibrations at Γ by perturbation theory in HSE06, for the relaxed crystal."], "in_general": "The harmonic frequencies at the zone centre of the primitive cell are calculated in the ground state's own method and magnetic order, for a metal or an insulator. They leave out the longitudinal shift, anharmonicity and the rest of the zone, so they can't show that a crystal is stable. Against 15 or more crystals' measurements, r²SCAN's and HSE06's highest frequency was typically 2 or 3% off, more if soft. Our DFT code gives the force constants, or VASP the forces on displaced atoms, from which our own scripts take them. The scripts impose the crystal's symmetry and the acoustic sum rule, and find the modes.", "caveats": ["Our PAW files hold the 4f electrons of Tb in the core, as those of a trivalent ion, so its 4f moments and levels are left out unless a method treats that shell by name."]}, "notes": ["Our DFT code calculated the vibrations at Γ by perturbation theory in HSE06, for the relaxed crystal."], "structure": {"origin_choice": 2, "cell": {"a": 6.943, "c": 6.032}, "sites": [["Tb", "4a", 0, 0.75, 0.125], ["P", "4b", 0, 0.25, 0.375], ["O", "16h", 0, 0.0766, 0.2162]], "relaxed_in": "HSE06", "starting_structure": "a measured one from the Crystallography Open Database"}, "values": {"lowest_optical_vibration_at_Γ_in_cm⁻¹": 124, "highest_vibration_at_Γ_without_the_longitudinal_shift_in_cm⁻¹": 1071}, "notes_on_the_results": {"notes": ["Optical vibrations at Γ in cm⁻¹, each with the element that has the largest share of its kinetic energy: 124 (100% O), 133 (×2, 74% Tb), 142 (93% Tb), 186 (×2, 70% O), 193 (×2, 47% O), 228 (100% O), 269 (54% O), 286 (×2, 76% O), 297 (66% O), 330 (×2, 96% O), 332 (100% O), 417 (100% O), 487 (100% O), 521 (×2, 73% O), 556 (100% O), 579 (×2, 79% O), 629 (67% O), 652 (71% O), 993 (100% O), 1003 (×2, 58% O), 1006 (100% O), 1031 (×2, 58% O), 1070 (59% O), 1071 (54% O). In a polar crystal these are the transverse frequencies.", "Each element's frequency in cm⁻¹, if one of its atoms moved in every primitive cell, all in step, with the other atoms held, as a root mean square over sites and directions: Tb 154, P 745 and O 600. The root mean square of all the frequencies at Γ, with the three acoustic ones as zero, is 580 cm⁻¹."]}, "run_times": {"this_calculation": ["Our DFT code, HSE06 DFPT Γ-point phonons with their ground state (12 atoms, 4×4×4 k-mesh): 8.2 min on 16 vCPUs (AMD EPYC)."]}}